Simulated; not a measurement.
{"step": "PF3* → PF2* + F*", "face": "Rh(100)", "about": "Part of a network of reactions for the thermal atomic layer deposition of Rh on itself. The slab was cut from the crystal at rev-vdW-DF2's lattice (a = 3.811 Å), and is 7.6 Å thick, with its lowest 60% of atoms held. In rev-vdW-DF2 its surface energy is 14% above that of the lowest face that was tried, (111). In rev-vdW-DF2's tests of this slab with Cl, CO and an adatom, a finer k-mesh than the energies' moved an energy of adsorption by up to 0.01 eV (0.6%), a wider cell (where the site was the same) by 0.007 eV (0.4%), and more held layers by 0.02 eV (1.1%), where the percentages are of those energies' mean size.", "method": "Plane-wave PAW DFT in our DFT code. rev-vdW-DF2 made the structures and vibrations, from starts that learned potentials proposed, and r²SCAN+rVV10, optB88-vdW and RPBE are single points on those structures. optB88-vdW is close kin to rev-vdW-DF2, so their agreement shows little, and RPBE has no dispersion, so it binds large fragments too weakly. A star marks what is adsorbed. Each fragment is alone in its cell on a clean face, where a film that grows is crowded and rough. Energies are electronic, with no zero-point energy unless they say so. The slab is Rh80, with its lowest 48 atoms held, in a cell of 1.16 nm² by 22.5 Å, with a dipole correction. Its k-mesh is 2×2 shifted for structures and 3×3 for energies, which are extrapolated from a Gaussian smearing of 0.2 eV. Each energy had a search for lower electronic states. rev-vdW-DF2's also tested for a magnet, and the other methods have spin only where it found one. Wavenumbers are with the slab held still, so by the reduced mass the stretch of a bond to one of its atoms is too low, by up to about half where that atom is much the lighter. Reactants and products are each at their lowest found, and apart, from runs that aren't among those timed here. Free molecules and solids were relaxed in rev-vdW-DF2 too, in cells and meshes of their own, and each method has one cutoff for them and the slab. Atoms count as bonded within 1.22 times the sum of their covalent radii plus 0.1 Å, and hollows of different stacking aren't told apart.", "search": "The learned potential PET-MAD began 18 scans and 40 guesses with the bonds half made, and refined the lowest, which it also tried at 24 other places. Another learned potential climbed from 32 copies of the lowest tops. DFT tried 4 of the lowest paths, and a lower one may exist. Moves between sites and conformers are taken to be faster than the step. One calculator jumped between all these structures, which is the likely cause of any warning on its trajectory's energy.", "known_errors": ["Against 15 barriers of small molecules on Ru, Rh, Ir and NiAl, derived from measurements (three are those of functionals that match molecular beams, one of them RPBE), the mean absolute error was 0.41 eV (46% of the mean size) in rev-vdW-DF2, 0.50 (55%) in r²SCAN+rVV10, 0.35 (39%) in optB88-vdW and 0.16 (18%) in RPBE. On average rev-vdW-DF2 put the 7 from the gas 0.56 eV (77%) too low, the 5 splittings on the surface 0.29 eV (31%) too low and the 3 recombinations 0.28 eV (22%) too high. In rev-vdW-DF2, 29 differences between them of over 0.2 eV (0.87 on average) were 58% off, and 86% had the right sign. So rev-vdW-DF2 missed our pass mark (0.2 eV and 25%, with differences under 50% off and 85% right in sign). RPBE met it. Trends between faces are barely tested. No measured case had a halogen, a precursor or a large ligand, or was on Mo or a silicide.", "A random 162 steps were searched again on PET-MAD alone, about three times as hard and from another seed. In rev-vdW-DF2 its top was over 0.1 eV lower (about 14% of a typical barrier) in 24, and that much higher in 11. Only 10 of the lower ones were converged saddles that lead to the products, and those were at most 0.5 eV lower.", "As a test of the program alone, VASP made r²SCAN+rVV10 single points on the same structures for 1099 steps of smaller fragments without spin. Its barriers differed from our DFT code's by a mean 0.004 eV (0.6% of their mean size), and by at most 0.03."], "outcome": "The top is a saddle that was converged on DFT's forces, with a negative curvature along its mode. DFT relaxations from its two sides gave the structures before and after it. Those could stop at 0.05 eV/Å, so either may be a shelf and no true minimum.", "top_above_the_reactants_eV": {"rev-vdW-DF2": 0.91, "r²SCAN+rVV10": 0.97, "optB88-vdW": 0.93, "RPBE": 1.09, "range": "0.18 eV, 18% of their mean size (0.06 eV without RPBE)"}, "top_above_the_free_molecule_eV": {"rev-vdW-DF2": -0.93, "r²SCAN+rVV10": -1.34, "optB88-vdW": -0.92, "RPBE": -0.17, "range": "1.17 eV, 139% of their mean size (0.42 eV without RPBE)", "signs": "agree"}, "reaction_energy_eV": {"rev-vdW-DF2": 0.05, "r²SCAN+rVV10": -0.06, "optB88-vdW": 0.11, "RPBE": 0.24, "range": "0.30 eV, 261% of their mean size (0.17 eV without RPBE)", "signs": "differ"}, "rates": {"about": "By transition-state theory, at kT/h over the highest in free energy of the top and the two sides, with no tunnelling, diffusion or count of equivalent paths. Where two fragments meet, a constant is per site, and is to be multiplied by both coverages. The adsorbate's atoms vibrate harmonically on a rigid slab, with imaginary modes and those under 50 cm⁻¹ raised to that, which understates the entropy of what is loosely bound.", "°C": [200, 300, 400], "forward": {"rev-vdW-DF2_zero_point_change_to_the_top_eV": -0.05, "rev-vdW-DF2_prefactor_over_the_top_at_300_°C_per_s": "3.9e+12", "log10_rate_constant_per_s": {"rev-vdW-DF2": [3.4, 5.0, 6.2], "r²SCAN+rVV10": [2.8, 4.5, 5.8], "optB88-vdW": [3.2, 4.9, 6.1], "RPBE": [1.5, 3.4, 4.8], "range": [1.9, 1.6, 1.4], "range_without_RPBE": [0.6, 0.5, 0.4]}}, "backward": {"rev-vdW-DF2_zero_point_change_to_the_top_eV": 0.0, "rev-vdW-DF2_prefactor_over_the_top_at_300_°C_per_s": "3.7e+12", "log10_rate_constant_per_s": {"rev-vdW-DF2": [3.3, 4.9, 6.1], "r²SCAN+rVV10": [1.6, 3.5, 4.9], "optB88-vdW": [3.8, 5.3, 6.4], "RPBE": [3.5, 5.1, 6.2], "range": [2.2, 1.8, 1.5], "range_without_RPBE": [2.2, 1.8, 1.5]}}, "from_the_gas": {"about": "Of an ideal gas that is trapped at every collision, and then either leaves or takes this step, on 15 sites a nm².", "collisions_per_site_and_s_at_10_Pa": [8600.0, 7800.0, 7200.0], "log10_chance_per_collision": {"rev-vdW-DF2": [0.0, 0.0, 0.0], "r²SCAN+rVV10": [0.0, 0.0, 0.0], "optB88-vdW": [0.0, 0.0, 0.0], "RPBE": [-2.5, -2.6, -2.7], "range": [2.5, 2.6, 2.7], "range_without_RPBE": [0.0, 0.0, 0.0]}}}, "in_rev-vdW-DF2": {"apart": {"PF3*": "P to 1 Rh", "F*": "F to 2 Rh", "PF2*": "P to 4 Rh"}, "along_the_path": {"before": {"eV_against_the_top_on_the_structures_mesh": -0.89, "parting_F1–P2_Å": 1.58, "bonded": "P to 1 Rh"}, "top": {"eV_against_the_top_on_the_structures_mesh": 0.0, "parting_F1–P2_Å": 2.28, "bonded": "F to 1 Rh; P to 2 Rh"}, "after": {"eV_against_the_top_on_the_structures_mesh": -0.81, "parting_F1–P2_Å": 3.94, "bonded": "F to 2 Rh; P to 2 Rh"}}, "at_the_top": {"bonds_to_the_slab_Å": {"F1–Rh(s)": [2.07], "P2–Rh(s)": [2.22, 2.27]}, "own_bonds_Å": {"P2–F3": 1.59, "P2–F4": 1.59}, "bader_charge_e": -0.36, "bader_charges_e": {"F1": -0.62, "P2": 1.82, "F3": -0.78, "F4": -0.78}, "work_function_eV": {"clean": 5.37, "with_it": 5.77}, "d_band_centre_of_the_bonded_atoms_when_clean_eV": -1.69, "largest_move_of_a_slab_atom_Å": 0.1, "wavenumbers_cm-1": "192i 37 78 105 147 208 222 273 373 428 768 802", "structure_Å": "F1 0.00 0.00 2.04; P2 1.57 -1.64 1.80; F3 1.20 -2.62 2.99; F4 2.28 -0.57 2.75; Rh(s) 0.15 0.67 0.08; Rh(s) 0.17 -2.09 0.06; Rh(s) 2.89 -2.10 0.08"}}, "notes": ["No barrier was sought between the gas and its adsorbed state."], "run_times": ["a search for a fragment's poses with the learned potential PET-MAD (84 atoms): 494 s on 16 vCPUs (AMD EPYC).", "a search for a step's saddles with the learned potential PET-MAD (84 atoms): 399 s on 16 vCPUs (Intel Xeon).", "rev-vdW-DF2 search for a saddle and its ends in our DFT code, with the learned potential PET-MAD choosing the steps, 2 runs (84 atoms): 810 to 963 s each on 16 vCPUs (AMD EPYC).", "rev-vdW-DF2 relaxation of a slab in our DFT code (80 atoms): 67 s on 16 vCPUs (Intel Xeon).", "rev-vdW-DF2 single point on a slab in our DFT code, with a search for lower electronic states, 3 runs (80 to 84 atoms): 26 to 629 s each on 16 vCPUs (AMD EPYC, Intel Xeon).", "r²SCAN+rVV10 single point on a slab in our DFT code, with a search for lower electronic states, 2 runs (80 to 84 atoms): 309 to 354 s each on 16 vCPUs (Intel Xeon).", "optB88-vdW single point on a slab in our DFT code, with a search for lower electronic states, 2 runs (80 to 84 atoms): 56 to 98 s each on 16 vCPUs (AMD EPYC, Intel Xeon).", "RPBE single point on a slab in our DFT code, with a search for lower electronic states, 2 runs (80 to 84 atoms): 41 to 158 s each on 16 vCPUs (Intel Xeon).", "searches for saddles and their ends with a learned potential, and not DFT (84 atoms): 16 s on one shared H100.", "rev-vdW-DF2 force constants of an adsorbate by finite differences in our DFT code (84 atoms): 1,173 s on 16 vCPUs (Intel Xeon)."]}